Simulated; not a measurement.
{"material": "amorphous Al₇₅La₁₈Hf₇ oxide", "family": "amorphous high-κ oxides", "design": {"base": "Al", "second": "Hf", "second_percent": 7, "third": "La", "third_percent": 18, "fourth": null, "fourth_percent": 0, "nitrogen": 0}, "nominal_atomic_percent": {"Al": 29.59, "Hf": 2.76, "La": 7.1, "O": 60.55}, "method": "One cell of this glass, which learned potentials quenched from the melt and DFT then relaxed. One cell's values scatter about the glass's. Springs kept the hot anions from pairing. So fast a quench leaves more disorder than a real glass has, and the composition may really crystallise or unmix. VASP then calculated the cells in r²SCAN+rVV10 at one k-point, without spin. A cell counts as relaxed if no force is over 0.15 eV/Å. A learned potential proposes how the ions follow a strain or a field, and directions in which it slides are pinned. That can leave one cell's modulus a fifth too high. The moduli are Voigt's averages, an upper bound. Neighbours are counted within 1.32 times the cation's usual distance to its three nearest anions, and their means are over the cations. The mean bond length averages each kind of bond's median. The formation energy is from the elements' crystals and molecules, whose runs had their own cutoff and k-meshes, with no correction. The electrons' responses are plain r²SCAN's. The spectrum is of independent electrons on a finer mesh, with the empty bands raised by HSE06's shift. Tauc's line is fitted where α is 30,000 to 200,000 per cm, and no gap is given where it ends well below the cells' lowest transitions. The index is at 633 nm, from ε∞ in a finite field, with that spectrum's dispersion.", "check_against_measurements": {"summary": "Against measurements on dense films and bulk glasses of oxides and oxynitrides, this method's mean error, and its root-mean-square error in a change, were: density 1% low and 5% (45 cases); Young's modulus 18% low and 21% (29 cases); index 1% high and 3% (34 cases); dielectric constant κ 3% low and 37% (76 cases); Tauc gap 13% low and 23% (31 cases, and 1 with no value). Over amorphous materials of all sorts, they were 1% high and 2% for 50 bond lengths, and 1% high and 13% for 53 coordination numbers. No formation energy or thermal conductivity was compared.", "properties": {"density": {"bar": "met", "least_change_taken_as_resolved": "12%"}, "Young's modulus": {"bar": "missed, with an error in a change of 21% (23% among films), against a bar of 11% and 64% for predicting no change", "least_change_taken_as_resolved": "26%"}, "refractive index": {"bar": "missed, with an error in a change of 4.1% among films, against a bar of 3.5% and 19% for predicting no change", "least_change_taken_as_resolved": "7%"}, "dielectric constant κ": {"bar": "missed, with an error in a change of 37% (45% among films), against a bar of 15% and 90% for predicting no change", "least_change_taken_as_resolved": "57%"}, "Tauc gap": {"bar": "missed, with an error in a change of 23%, against a bar of 9% and 39% for predicting no change", "least_change_taken_as_resolved": "26%"}, "mean bond length": {"bar": "missed, with an error in a change of 2.7% among films, against a bar of 2% and 22% for predicting no change", "least_change_taken_as_resolved": "4%"}, "mean coordination number": {"bar": "missed, with an error in a change of 13% (15% among films), against a bar of 10% and 69% for predicting no change", "least_change_taken_as_resolved": "17%"}}}, "atoms_in_the_cell": {"Al": 29, "Hf": 3, "La": 7, "O": 60}, "density_g_per_cm3": 4.293, "youngs_modulus_gpa": 106.239, "mean_coordination": 5.051, "mean_bond_length_angstrom": 2.041, "formation_energy_ev_per_atom": -3.366, "static_dielectric_constant": 12.94, "refractive_index": 1.765, "tauc_gap_ev": 6.024, "bulk_modulus_gpa": 80.437, "shear_modulus_gpa": 41.504, "electronic_dielectric_constant": 3.06, "hse06_gap_between_levels_at_gamma_ev": 5.277, "failures": [], "structure_from_the_learned_potential": {"cubic_cell_side_angstrom": 10.808, "positions_angstrom": {"Al": [[6.434, 6.522, 8.45], [7.286, 10.156, 3.804], [8.769, 3.472, 1.48], [7.304, 8.289, 10.336], [10.051, 4.965, 4.115], [9.979, 1.519, 10.463], [7.122, 0.651, 9.329], [9.078, 5.465, 6.977], [4.731, 9.829, 2.638], [4.336, 0.765, 0.322], [10.693, 8.248, 8.045], [1.745, 0.313, 9.509], [8.488, 2.662, 7.737], [4.788, 6.56, 3.226], [1.889, 6.641, 3.911], [1.781, 6.652, 9.519], [1.732, 9.533, 2.894], [0.405, 2.859, 8.034], [7.913, 9.144, 7.438], [5.891, 1.792, 2.661], [4.535, 5.949, 10.311], [2.997, 8.789, 0.197], [0.951, 3.848, 0.226], [3.695, 3.59, 1.822], [4.221, 3.077, 4.809], [0.008, 0.105, 7.137], [2.732, 8.7, 7.781], [1.701, 3.888, 5.621], [6.374, 4.631, 1.334]], "Hf": [[3.937, 5.82, 6.744], [5.528, 8.383, 5.567], [6.55, 1.204, 6.127]], "La": [[9.888, 9.384, 1.032], [6.929, 4.455, 4.545], [2.745, 0.217, 5.583], [10.058, 8.523, 4.746], [10.053, 1.598, 3.979], [4.432, 2.666, 8.477], [9.436, 5.747, 10.033]], "O": [[2.354, 5.556, 5.339], [6.256, 5.846, 2.565], [3.148, 6.546, 2.73], [10.001, 1.686, 7.302], [0.427, 2.611, 9.82], [0.144, 3.711, 4.923], [1.821, 3.636, 7.345], [6.893, 3.096, 2.135], [7.765, 4.523, 0.328], [3.833, 9.105, 6.496], [2.984, 1.3, 10.194], [4.365, 4.082, 3.365], [10.215, 4.338, 0.853], [0.161, 10.315, 2.924], [5.996, 6.958, 10.211], [8.121, 0.575, 4.722], [1.657, 8.928, 1.259], [4.671, 5.213, 8.703], [2.574, 6.947, 7.952], [7.539, 8.436, 5.875], [5.682, 2.138, 4.386], [8.616, 7.561, 0.403], [7.581, 5.364, 7.896], [3.2, 7.074, 10.555], [4.677, 4.037, 6.228], [2.586, 2.533, 4.878], [6.707, 2.226, 7.99], [1.143, 9.159, 7.217], [4.418, 1.909, 1.697], [1.637, 8.382, 4.24], [8.989, 3.936, 3.189], [2.066, 3.518, 1.444], [9.738, 4.052, 7.913], [9.439, 1.788, 1.322], [3.217, 10.411, 3.298], [0.138, 0.041, 10.237], [5.334, 7.235, 7.307], [8.841, 5.598, 5.254], [4.724, 4.579, 0.622], [4.539, 1.351, 6.617], [5.614, 1.162, 10.061], [9.602, 9.607, 7.591], [5.244, 8.33, 3.389], [5.004, 6.421, 5.012], [7.622, 7.908, 8.629], [10.066, 6.858, 7.277], [0.299, 0.068, 5.419], [8.576, 1.72, 9.445], [2.706, 9.519, 9.388], [0.16, 6.357, 3.659], [7.007, 10.603, 7.67], [7.575, 10.011, 10.386], [0.378, 7.727, 9.638], [6.211, 0.059, 2.51], [1.205, 5.123, 9.888], [1.489, 0.872, 7.865], [4.291, 9.824, 0.876], [8.504, 9.103, 3.152], [7.892, 2.857, 5.977], [5.852, 10.277, 4.968]]}}, "structure_relaxed_by_dft": {"cubic_cell_side_angstrom": 10.793, "positions_angstrom": {"Al": [[6.395, 6.474, 8.456], [7.263, 10.102, 3.791], [8.731, 3.449, 1.466], [7.278, 8.272, 10.332], [10.013, 4.967, 4.095], [9.961, 1.53, 10.431], [7.11, 0.65, 9.307], [9.065, 5.471, 6.952], [4.718, 9.845, 2.627], [4.324, 0.785, 0.305], [10.689, 8.246, 8.023], [1.746, 0.345, 9.488], [8.496, 2.675, 7.725], [4.783, 6.594, 3.214], [1.878, 6.636, 3.891], [1.783, 6.641, 9.51], [1.707, 9.52, 2.883], [0.445, 2.873, 8.018], [7.901, 9.108, 7.448], [5.895, 1.794, 2.64], [4.509, 5.936, 10.339], [2.982, 8.794, 0.198], [0.96, 3.831, 0.255], [3.679, 3.563, 1.915], [4.271, 2.887, 4.956], [0.006, 0.116, 7.155], [2.744, 8.698, 7.791], [1.715, 3.888, 5.582], [6.354, 4.623, 1.315]], "Hf": [[3.916, 5.809, 6.721], [5.517, 8.378, 5.575], [6.607, 1.173, 6.091]], "La": [[9.848, 9.4, 1.027], [6.873, 4.44, 4.536], [2.681, 0.176, 5.564], [10.006, 8.519, 4.732], [10.025, 1.618, 3.999], [4.449, 2.687, 8.443], [9.428, 5.738, 10.021]], "O": [[2.344, 5.566, 5.32], [6.219, 5.825, 2.562], [3.147, 6.516, 2.714], [10.007, 1.699, 7.319], [0.438, 2.615, 9.807], [0.139, 3.73, 4.914], [1.859, 3.664, 7.32], [6.894, 3.079, 2.076], [7.746, 4.531, 0.307], [3.853, 9.132, 6.528], [2.982, 1.342, 10.162], [4.387, 3.943, 3.466], [10.188, 4.3, 0.848], [0.13, 10.287, 2.94], [5.973, 6.945, 10.228], [8.153, 0.479, 4.745], [1.633, 8.924, 1.251], [4.673, 5.213, 8.719], [2.565, 6.947, 7.941], [7.527, 8.431, 5.87], [5.809, 2.119, 4.367], [8.611, 7.564, 0.4], [7.574, 5.343, 7.885], [3.195, 7.089, 10.539], [4.718, 4.057, 6.242], [2.563, 2.5, 4.878], [6.705, 2.202, 7.941], [1.157, 9.186, 7.228], [4.412, 1.89, 1.698], [1.637, 8.376, 4.239], [8.958, 3.924, 3.176], [2.052, 3.484, 1.495], [9.755, 4.071, 7.89], [9.413, 1.758, 1.308], [3.192, 10.401, 3.286], [0.131, 0.05, 10.183], [5.33, 7.209, 7.29], [8.808, 5.601, 5.232], [4.68, 4.558, 0.663], [4.53, 1.492, 6.42], [5.599, 1.167, 10.02], [9.585, 9.599, 7.587], [5.24, 8.346, 3.378], [4.96, 6.442, 4.995], [7.595, 7.868, 8.629], [10.044, 6.878, 7.228], [0.28, 0.077, 5.429], [8.551, 1.738, 9.426], [2.704, 9.534, 9.383], [0.15, 6.351, 3.626], [6.97, 10.557, 7.669], [7.569, 9.997, 10.355], [0.375, 7.705, 9.612], [6.215, 0.06, 2.507], [1.246, 5.108, 9.915], [1.508, 0.909, 7.84], [4.276, 9.834, 0.867], [8.464, 9.044, 3.123], [7.946, 2.815, 5.949], [5.839, 10.266, 4.959]]}}, "run_times": ["melt and quench on the learned potential PET-MAD-S 1.6 (with VASP's single points, to correct its pressure), 6 runs (96 to 99 atoms): 6,778 to 10,557 s each on 4 vCPUs (AMD EPYC).", "r²SCAN+rVV10 relaxation in VASP, 6 runs (96 to 99 atoms): 262 to 1,161 s each on 16 vCPUs (AMD EPYC, Intel Xeon).", "r²SCAN response to a field in VASP, 4 runs (96 to 99 atoms): 1,469 to 3,063 s each on 16 vCPUs (AMD EPYC).", "r²SCAN+rVV10 force constants in VASP, 4 runs (96 to 99 atoms): 520 to 997 s each on 16 vCPUs (AMD EPYC, Intel Xeon).", "r²SCAN+rVV10 elastic constants in VASP, 6 runs (96 to 99 atoms): 755 to 1,351 s each on 16 vCPUs (AMD EPYC).", "HSE06 levels in VASP, 4 runs (96 to 99 atoms): 114 to 240 s each on 16 vCPUs (AMD EPYC, Intel Xeon).", "r²SCAN optical spectrum in VASP, 4 runs (96 to 99 atoms): 716 to 1,004 s each on 16 vCPUs (AMD EPYC)."]}